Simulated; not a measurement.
{"formula": "HgTh2N2", "space_group": "I4/mmm", "property": "band gap", "method": {"name": "HSE06, without phonons or spin–orbit coupling, but for the values that name the coupling", "program": "dft", "known_error": "In our tests HSE06 closed several narrow gaps, of up to 0.3 eV, and an optical one of 0.75 eV. A zero can also be false where the real crystal has a lower symmetry."}, "notes": ["The calculation keeps the crystal's symmetry, so it could miss a gap that needs orbitals or charges to order, or atoms to pair."], "values": {"band_gap_eV": 0.0, "band_gap_with_spin_orbit_eV": 0.0}, "structure": {"cell": {"a": 4.153, "c": 12.587}, "sites": [["Hg", "2a", 0, 0, 0], ["Th", "4e", 0, 0, 0.3387], ["N", "4d", 0, 0.5, 0.25]], "relaxed_in": "r²SCAN", "starting_structure": "a calculated one from the Alexandria database"}, "ground_state": {"method": "r²SCAN", "program": "dft", "energy_above_hull_meV_per_atom": 0, "band_gap_eV": 0.0, "band_gap_with_spin_orbit_eV": 0.0, "magnetic_order": "none"}, "notes_on_the_results": {"notes": ["When HSE06 is made self-consistent with spin–orbit coupling, there is still no gap."]}, "run_times": {"this_property": ["HSE06 single point with band energies (5 atoms, 147 k-points, bands at 4 k-points): 17 s on 16 vCPUs (Intel Xeon).", "r²SCAN+SOC single point with band energies (5 atoms, 243 k-points, with a search for the band edges over many further k-points): 13 s on 16 vCPUs (Intel Xeon).", "HSE06+SOC single point with band energies (5 atoms, 147 k-points, bands at 2 k-points): 90 s on 16 vCPUs (Intel Xeon).", "Together these used 32 vCPU-minutes."]}}